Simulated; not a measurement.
{"formula": "Ca7Ge2NbN9", "space_group": "P2_1/m", "property": "vacancy", "of": {"defect": "Nb vacancy", "charge": 0}, "method": {"name": "r²SCAN supercell, relaxed in a fixed cell", "program": "dft", "known_error": "In 25 pure metals the vacancy's energy was 0.3 eV from the measured one on average and up to 1.1 eV off, and five vacancies other than O's in compounds with a gap were 0.2 to 1.1 eV too low; no alloy or metallic compound was checked, and of magnetic compounds only two oxides, whose O vacancies were 0.3 and 0.9 eV too high."}, "notes": ["It is in a supercell of 76 atoms that repeats every 10.6 Å.", "In the compound the chemical potential of Nb is at most its element's, and wherever it is lower, the vacancy costs less by as much.", "Only the neutral defect was calculated, though in a crystal with a gap a charged one may cost less.", "The remaining notes are on the crystal's structure and ground state.", "The gap in r²SCAN is typically 20 to 30% too narrow, by our tests."], "structure": {"cell": {"a": 6.064, "b": 10.076, "c": 9.06, "beta": 92.86}, "sites": [["Ca", "2e", 0.0869, 0.25, 0.2006], ["Ca", "4f", 0.0687, 0.5767, 0.1701], ["Ca", "4f", 0.2482, 0.0769, 0.5063], ["Ca", "4f", 0.4288, 0.5602, 0.835], ["Ge", "2e", 0.3202, 0.25, 0.945], ["Ge", "2e", 0.5445, 0.25, 0.7211], ["Nb", "2e", 0.7219, 0.25, 0.4355], ["N", "2e", 0.2301, 0.25, 0.7361], ["N", "2e", 0.4444, 0.25, 0.3316], ["N", "2e", 0.6371, 0.25, 0.9274], ["N", "4f", 0.117, 0.6011, 0.6575], ["N", "4f", 0.2275, 0.0926, 0.0246], ["N", "4f", 0.36, 0.6042, 0.3747]], "relaxed_in": "r²SCAN", "starting_structure": "a guess, made by putting other elements into another crystal's structure, and relaxing or resizing it with learned potentials"}, "values": {"formation_energy_with_its_atom_put_in_its_element_eV": 8.15, "the_same_with_no_atom_moved_eV": 13.29, "element_as": "bcc Nb (space group Im-3m)", "change_of_net_moment_muB": 1.0}, "ground_state": {"method": "r²SCAN", "program": "dft", "energy_above_hull_meV_per_atom": 0, "magnetic_order": "none"}, "notes_on_the_results": {"notes": ["Relaxing moves the nearest atoms: 3 N by 0.18 to 0.66 Å inwards. That counts only the distance from the site, and the whole move is up to 2.01 Å. The distances that shorten by 0.4 Å or more, to under 3.6 Å, are 1 Ca–N from 4.13 to 2.36 Å, 2 Ca–Ca from 3.86 to 3.44 Å, 2 N–N from 3.05 to 1.42 Å, 1 Ca–N from 3.59 to 2.72 Å, 2 Ca–N from 4.03 to 3.52 Å, 1 N–N from 3.00 to 2.47 Å and 1 more, which may include new bonds. One further Ca atom moves by 0.7 Å.", "The crystal's gap in r²SCAN is 2.63 eV, and the vacancy leaves 1.0 electrons in it, about 1.6 eV above the valence band. Its empty levels lie down to about 0.2 eV under the conduction band, and further filled levels lie up to about 0.2 eV above the valence band.", "A learned potential (PET-OMat) gave DFT its first guess. It also pushed the atoms around this vacancy to look for other minima, and the lowest that it reached in that way led DFT to a higher form. Nine further starting structures for DFT had a new bond or two between the vacancy's anions, or one anion moved into the empty site. One of the second kind gave the lowest form. Also relaxed: the same site from a pushed guess, 0.06 eV higher (its largest move is N's 2.12 Å, its shortest new contact is N–N at 1.31 Å and its highest filled level lies about 1.3 eV above the valence band); the same site from a starting structure with bonded anions, 0.37 eV higher (its largest move is N's 1.96 Å, its shortest new contact is N–N at 1.19 Å and its highest filled level lies about 0.8 eV above the valence band); the same site from a starting structure with bonded anions, 0.78 eV higher (its largest move is N's 2.14 Å, its shortest new contact is N–N at 1.30 Å and its highest filled level lies about 0.8 eV above the valence band); the same site from a starting structure with bonded anions, 1.67 eV higher; the same site from a starting structure with bonded anions, 3.71 eV higher; the same site from the undistorted crystal, 3.83 eV higher."]}, "run_times": {"this_property": ["The learned potential PET-OMat, relaxations of a supercell with a vacancy (75 atoms, 1 defect position): 95 s on 16 vCPUs (AMD EPYC).", "r²SCAN relaxation in a fixed cell, 24 runs (9 k-points): from 45 s (76 atoms, 7 steps) to 2.9 min (75 atoms, spin-polarised, 12 steps) on 16 vCPUs, summing to 41 min.", "r²SCAN single point, 27 runs: from 12 s (38 atoms, 32 k-points) to 1.8 min (75 atoms, 9 k-points, spin-polarised) on 16 vCPUs, summing to 25 min.", "r²SCAN single point (38 atoms, 18 k-points): 19 s on 4 vCPUs (AMD EPYC).", "Together these used 18 vCPU-hours.", "Its runs, timed or not, include those on the perfect crystal, but not any shared ones behind its element's energy."]}}